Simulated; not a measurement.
{"material": "Si₀.₅₆₂₅Ge₀.₄₃₇₅/Ge on Si₀.₅Ge₀.₅(001)", "family": "junctions of silicon, germanium and tin", "design": {"substrate": "Si0.5Ge0.5", "face": "001", "first": "Si0.5625Ge0.4375", "second": "Ge"}, "junction": "Si₀.₅₆₂₅Ge₀.₄₃₇₅/Ge on Si₀.₅Ge₀.₅(001)", "substrate": "Si0.5Ge0.5", "face": "001", "method": "VASP. Each layer is strained to the substrate's lattice and relaxed in r²SCAN+rVV10. Its band edges are HSE06's, plus the shift that spin–orbit coupling gives the valence edge in r²SCAN. A superlattice of the two, relaxed in r²SCAN, lines them up. An alloy's conduction edge is the centre of its lowest unfolded valley. Its valence edge comes from the centre of its cell's three top levels, split again by the standard three-band formula, with its parents' calculated splitting under this strain and the cell's own strength of spin–orbit coupling.", "check_against_measurements": {"summary": "Against 19 measured junctions on (001), the barrier for holes missed by 0.10 eV on average, which passed narrowly. Most were measured by only one laboratory each, 17 have pure silicon as one side, and only three differ in tin, by up to 10%. The four barriers for electrons all join silicon to alloys with at most 35% germanium, so those in germanium-rich or tin alloys are unchecked, as are junctions of germanium with its tin alloys, the (110) face and the gaps.", "properties": {"barrier for holes": {"bar": "met", "least_change_taken_as_resolved": "0.2 eV"}, "barrier for electrons": {"bar": "missed, with only four measured junctions against the six needed, though those were 0.05 eV off on average", "least_change_taken_as_resolved": "0.2 eV"}}}, "limits": "The atoms are at rest and the interfaces abrupt. Each layer is taken as coherent and uniform, whether or not it could be grown so. This method's gaps are mostly too small, by up to about 0.3 eV in cubic III–V compounds, 0.5 in cubic II–VI ones and 0.9 in ZnO, so it can close a narrow gap that is really open. Against the centre of the top levels in cells of 256 atoms, in r²SCAN without spin–orbit coupling, an alloy's valence edge was mostly within 0.04 eV, but up to 0.12 too low in alloys of very unlike anions, whose highest, partly localised level lay up to 0.18 above it. The small cell also mixes the valleys, so the conduction edge can lie 0.3 eV above the cell's lowest level, and is then uncertain by about 0.1.", "definition": "A barrier is the step in energy that a carrier meets in passing from the first layer into the second, as the mean of the superlattice's two interfaces. For electrons it is the second layer's conduction edge less the first's, and for holes the first layer's valence edge less the second's.", "barriers_eV": {"HSE06": {"electrons": 0.291, "holes": -0.512}, "HSE06 with spin–orbit coupling": {"electrons": 0.291, "holes": -0.565}}, "alignment_as_calculated": "of type II, with electrons in the first layer and holes in the second, whose edges lie 0.39 eV apart", "first_layer": {"material": "Si0.5625Ge0.4375", "cell": "one special quasirandom structure of 32 atoms", "unstrained_a_by_Vegards_law_A": 5.527, "mean_strain_in_plane_percent": 0.25, "strain_along_growth_axis_percent": -0.34, "mean_tensile_stress_in_plane_GPa": 0.5, "mean_bond_lengths_A": {"Ge–Ge": 2.44, "Si–Ge": 2.399, "Si–Si": 2.361}, "band_gap_eV": {"HSE06": 0.999, "HSE06 with spin–orbit coupling": 0.955}, "HSE06_valleys_above_conduction_edge_eV": {"Δ": [0.08, 0.08, 0.0], "X": [0.19, 0.2, 0.14], "L": [0.54, 0.54, 0.55, 0.53], "Γ": [1.64]}, "splitting_of_top_two_valence_bands_from_its_parents_under_this_strain_eV": 0.023, "small_cells_own_highest_level_above_the_valence_edge_eV": -0.005, "structure_before_relaxing": {"cell_A": [[7.836, 0.0, 0.0], [0.0, 7.836, 0.0], [0.0, 0.0, 11.028]], "symbols": ["Si", "Si", "Ge", "Si", "Si", "Si", "Ge", "Si", "Ge", "Si", "Si", "Si", "Ge", "Ge", "Si", "Ge", "Si", "Si", "Si", "Si", "Si", "Ge", "Si", "Ge", "Ge", "Ge", "Si", "Ge", "Ge", "Ge", "Si", "Ge"], "positions_A": [[0.0, 0.0, 0.689], [1.959, 0.0, 2.068], [1.959, 1.959, 3.446], [0.0, 1.959, 4.825], [0.0, 0.0, 6.203], [1.959, 0.0, 7.582], [1.959, 1.959, 8.96], [0.0, 1.959, 10.339], [0.0, 3.918, 0.689], [1.959, 3.918, 2.068], [1.959, 5.877, 3.446], [0.0, 5.877, 4.825], [0.0, 3.918, 6.203], [1.959, 3.918, 7.582], [1.959, 5.877, 8.96], [0.0, 5.877, 10.339], [3.918, 0.0, 0.689], [5.877, 0.0, 2.068], [5.877, 1.959, 3.446], [3.918, 1.959, 4.825], [3.918, 0.0, 6.203], [5.877, 0.0, 7.582], [5.877, 1.959, 8.96], [3.918, 1.959, 10.339], [3.918, 3.918, 0.689], [5.877, 3.918, 2.068], [5.877, 5.877, 3.446], [3.918, 5.877, 4.825], [3.918, 3.918, 6.203], [5.877, 3.918, 7.582], [5.877, 5.877, 8.96], [3.918, 5.877, 10.339]]}, "structure_after_relaxing": {"cell_A": [[7.836, 0.0, 0.0], [0.0, 7.836, 0.0], [0.0, 0.0, 11.016]], "symbols": ["Si", "Si", "Ge", "Si", "Si", "Si", "Ge", "Si", "Ge", "Si", "Si", "Si", "Ge", "Ge", "Si", "Ge", "Si", "Si", "Si", "Si", "Si", "Ge", "Si", "Ge", "Ge", "Ge", "Si", "Ge", "Ge", "Ge", "Si", "Ge"], "positions_A": [[-0.007, 0.02, 0.712], [1.951, -0.017, 2.043], [1.959, 1.943, 3.442], [-0.016, 1.922, 4.815], [0.021, -0.006, 6.171], [1.952, -0.016, 7.53], [1.929, 1.914, 8.951], [-0.018, 1.922, 10.345], [0.021, 3.896, 0.687], [1.95, 3.935, 2.095], [1.93, 5.893, 3.414], [0.003, 5.915, 4.788], [-0.008, 3.926, 6.142], [1.95, 3.937, 7.584], [1.958, 5.922, 8.923], [0.003, 5.916, 10.314], [3.924, -0.008, 0.739], [5.884, 0.002, 2.07], [5.878, 1.913, 3.471], [3.935, 1.921, 4.817], [3.898, 0.02, 6.198], [5.885, 0.004, 7.557], [5.906, 1.942, 8.978], [3.937, 1.922, 10.346], [3.897, 3.927, 0.715], [5.886, 3.914, 2.128], [5.905, 5.921, 3.443], [3.914, 5.915, 4.788], [3.926, 3.895, 6.172], [5.886, 3.914, 7.614], [5.878, 5.893, 8.95], [3.915, 5.917, 10.315]]}}, "second_layer": {"material": "Ge", "cell": "four atoms", "unstrained_a_by_Vegards_law_A": 5.65, "mean_strain_in_plane_percent": -1.93, "strain_along_growth_axis_percent": 1.45, "mean_tensile_stress_in_plane_GPa": -3.0, "mean_bond_lengths_A": {"Ge–Ge": 2.427}, "band_gap_eV": {"HSE06": 0.778, "HSE06 with spin–orbit coupling": 0.681}, "HSE06_valleys_above_conduction_edge_eV": {"L": [0.0, 0.0, 0.0, 0.0], "Δ": [0.03, 0.03, 0.36], "X": [0.25, 0.25, 0.54], "Γ": [0.27]}, "r2SCAN_splitting_of_top_two_valence_bands_eV": 0.123, "structure_before_relaxing": {"cell_A": [[3.918, 0.0, 0.0], [0.0, 3.918, 0.0], [0.0, 0.0, 5.754]], "symbols": ["Ge", "Ge", "Ge", "Ge"], "positions_A": [[0.0, 0.0, 0.719], [1.959, 0.0, 2.158], [1.959, 1.959, 3.597], [0.0, 1.959, 5.035]]}, "structure_after_relaxing": {"cell_A": [[3.918, 0.0, 0.0], [0.0, 3.918, 0.0], [0.0, 0.0, 5.732]], "symbols": ["Ge", "Ge", "Ge", "Ge"], "positions_A": [[0.0, -0.0, 0.716], [1.959, 0.0, 2.149], [1.959, 1.959, 3.582], [-0.0, 1.959, 5.015]]}}, "superlattice_before_relaxing": {"cell_A": [[7.836, 0.0, 0.0], [0.0, 7.836, 0.0], [0.0, 0.0, 33.72]], "symbols": ["Si", "Si", "Ge", "Si", "Si", "Si", "Ge", "Si", "Ge", "Si", "Si", "Si", "Ge", "Ge", "Si", "Ge", "Si", "Si", "Si", "Si", "Si", "Ge", "Si", "Ge", "Ge", "Ge", "Si", "Ge", "Ge", "Ge", "Si", "Ge", "Si", "Si", "Ge", "Si", "Ge", "Si", "Si", "Si", "Si", "Si", "Si", "Si", "Ge", "Ge", "Si", "Ge", "Ge", "Ge", "Ge", "Ge", "Ge", "Ge", "Ge", "Ge", "Ge", "Ge", "Ge", "Ge", "Ge", "Ge", "Ge", "Ge", "Ge", "Ge", "Ge", "Ge", "Ge", "Ge", "Ge", "Ge", "Ge", "Ge", "Ge", "Ge", "Ge", "Ge", "Ge", "Ge", "Ge", "Ge", "Ge", "Ge", "Ge", "Ge", "Ge", "Ge", "Ge", "Ge", "Ge", "Ge", "Ge", "Ge", "Ge", "Ge"], "positions_A": [[7.829, 0.02, 0.712], [1.951, 7.819, 2.043], [1.959, 1.943, 3.442], [7.82, 1.922, 4.815], [0.021, 7.83, 6.171], [1.952, 7.82, 7.53], [1.929, 1.914, 8.951], [7.818, 1.922, 10.345], [0.021, 3.896, 0.687], [1.95, 3.935, 2.095], [1.93, 5.893, 3.414], [0.003, 5.915, 4.788], [7.828, 3.926, 6.142], [1.95, 3.937, 7.584], [1.958, 5.922, 8.923], [0.003, 5.916, 10.314], [3.924, 7.828, 0.739], [5.884, 0.002, 2.07], [5.878, 1.913, 3.471], [3.935, 1.921, 4.817], [3.898, 0.02, 6.198], [5.885, 0.004, 7.557], [5.906, 1.942, 8.978], [3.937, 1.922, 10.346], [3.897, 3.927, 0.715], [5.886, 3.914, 2.128], [5.905, 5.921, 3.443], [3.914, 5.915, 4.788], [3.926, 3.895, 6.172], [5.886, 3.914, 7.614], [5.878, 5.893, 8.95], [3.915, 5.917, 10.315], [7.829, 0.02, 11.729], [1.951, 7.819, 13.059], [1.959, 1.943, 14.458], [7.82, 1.922, 15.832], [0.021, 3.896, 11.703], [1.95, 3.935, 13.111], [1.93, 5.893, 14.431], [0.003, 5.915, 15.804], [3.924, 7.828, 11.755], [5.884, 0.002, 13.087], [5.878, 1.913, 14.487], [3.935, 1.921, 15.833], [3.897, 3.927, 11.732], [5.886, 3.914, 13.145], [5.905, 5.921, 14.46], [3.914, 5.915, 15.804], [0.0, 0.0, 17.241], [1.959, 0.0, 18.674], [1.959, 1.959, 20.107], [0.0, 1.959, 21.54], [0.0, 0.0, 22.973], [1.959, 0.0, 24.406], [1.959, 1.959, 25.839], [0.0, 1.959, 27.272], [0.0, 0.0, 28.705], [1.959, 0.0, 30.138], [1.959, 1.959, 31.571], [0.0, 1.959, 33.004], [0.0, 3.918, 17.241], [1.959, 3.918, 18.674], [1.959, 5.877, 20.107], [0.0, 5.877, 21.54], [0.0, 3.918, 22.973], [1.959, 3.918, 24.406], [1.959, 5.877, 25.839], [0.0, 5.877, 27.272], [0.0, 3.918, 28.705], [1.959, 3.918, 30.138], [1.959, 5.877, 31.571], [0.0, 5.877, 33.004], [3.918, 0.0, 17.241], [5.877, 0.0, 18.674], [5.877, 1.959, 20.107], [3.918, 1.959, 21.54], [3.918, 0.0, 22.973], [5.877, 0.0, 24.406], [5.877, 1.959, 25.839], [3.918, 1.959, 27.272], [3.918, 0.0, 28.705], [5.877, 0.0, 30.138], [5.877, 1.959, 31.571], [3.918, 1.959, 33.004], [3.918, 3.918, 17.241], [5.877, 3.918, 18.674], [5.877, 5.877, 20.107], [3.918, 5.877, 21.54], [3.918, 3.918, 22.973], [5.877, 3.918, 24.406], [5.877, 5.877, 25.839], [3.918, 5.877, 27.272], [3.918, 3.918, 28.705], [5.877, 3.918, 30.138], [5.877, 5.877, 31.571], [3.918, 5.877, 33.004]]}, "superlattice_after_relaxing": {"cell_A": [[7.836, 0.0, 0.0], [0.0, 7.836, 0.0], [0.0, 0.0, 33.72]], "symbols": ["Si", "Si", "Ge", "Si", "Si", "Si", "Ge", "Si", "Ge", "Si", "Si", "Si", "Ge", "Ge", "Si", "Ge", "Si", "Si", "Si", "Si", "Si", "Ge", "Si", "Ge", "Ge", "Ge", "Si", "Ge", "Ge", "Ge", "Si", "Ge", "Si", "Si", "Ge", "Si", "Ge", "Si", "Si", "Si", "Si", "Si", "Si", "Si", "Ge", "Ge", "Si", "Ge", "Ge", "Ge", "Ge", "Ge", "Ge", "Ge", "Ge", "Ge", "Ge", "Ge", "Ge", "Ge", "Ge", "Ge", "Ge", "Ge", "Ge", "Ge", "Ge", "Ge", "Ge", "Ge", "Ge", "Ge", "Ge", "Ge", "Ge", "Ge", "Ge", "Ge", "Ge", "Ge", "Ge", "Ge", "Ge", "Ge", "Ge", "Ge", "Ge", "Ge", "Ge", "Ge", "Ge", "Ge", "Ge", "Ge", "Ge", "Ge"], "positions_A": [[7.833, 0.001, 0.714], [1.955, 7.813, 2.041], [1.959, 1.94, 3.441], [7.821, 1.919, 4.815], [0.021, 7.828, 6.17], [1.952, 7.818, 7.529], [1.928, 1.91, 8.953], [7.818, 1.919, 10.349], [0.021, 3.914, 0.708], [1.955, 3.938, 2.103], [1.935, 5.893, 3.42], [0.001, 5.917, 4.784], [7.827, 3.925, 6.141], [1.951, 3.936, 7.585], [1.958, 5.923, 8.924], [0.004, 5.92, 10.317], [3.921, 7.832, 0.722], [5.881, 0.004, 2.062], [5.878, 1.907, 3.473], [3.935, 1.917, 4.817], [3.898, 0.02, 6.2], [5.886, 0.003, 7.559], [5.906, 1.939, 8.982], [3.937, 1.919, 10.351], [3.898, 3.922, 0.718], [5.882, 3.91, 2.137], [5.901, 5.923, 3.441], [3.917, 5.916, 4.793], [3.928, 3.892, 6.173], [5.887, 3.913, 7.618], [5.878, 5.895, 8.953], [3.914, 5.921, 10.318], [7.828, 0.021, 11.739], [1.95, 7.821, 13.072], [1.958, 1.952, 14.466], [7.815, 1.95, 15.832], [0.024, 3.897, 11.698], [1.948, 3.936, 13.108], [1.926, 5.887, 14.433], [0.005, 5.888, 15.811], [3.924, 7.829, 11.768], [5.885, 0.002, 13.103], [5.878, 1.928, 14.486], [3.939, 1.951, 15.832], [3.894, 3.929, 11.73], [5.887, 3.918, 13.133], [5.908, 5.91, 14.466], [3.911, 5.888, 15.798], [0.002, -0.003, 17.213], [1.954, 0.005, 18.663], [1.953, 1.964, 20.093], [-0.001, 1.962, 21.533], [0.001, -0.001, 22.965], [1.96, 0.0, 24.403], [1.959, 1.961, 25.839], [-0.0, 1.962, 27.276], [-0.002, 0.001, 28.708], [1.96, -0.001, 30.136], [1.962, 1.945, 31.584], [0.004, 1.928, 33.021], [-0.005, 3.923, 17.192], [1.954, 3.914, 18.642], [1.958, 5.873, 20.084], [0.002, 5.876, 21.527], [0.0, 3.92, 22.967], [1.96, 3.919, 24.401], [1.959, 5.876, 25.84], [-0.001, 5.874, 27.277], [0.001, 3.917, 28.722], [1.96, 3.919, 30.163], [1.959, 5.89, 31.588], [-0.003, 5.906, 33.024], [3.916, 0.022, 17.235], [5.882, -0.002, 18.659], [5.883, 1.962, 20.089], [3.919, 1.961, 21.523], [3.917, 0.001, 22.962], [5.876, -0.001, 24.402], [5.877, 1.961, 25.838], [3.918, 1.962, 27.276], [3.92, -0.0, 28.706], [5.876, 0.002, 30.144], [5.874, 1.952, 31.593], [3.913, 1.929, 33.034], [3.922, 3.899, 17.214], [5.882, 3.922, 18.651], [5.877, 5.876, 20.093], [3.916, 5.876, 21.525], [3.918, 3.918, 22.963], [5.876, 3.919, 24.4], [5.876, 5.875, 25.839], [3.919, 5.874, 27.277], [3.917, 3.918, 28.72], [5.876, 3.916, 30.16], [5.877, 5.884, 31.585], [3.921, 5.906, 33.025]]}, "run_times": ["r²SCAN+rVV10 relaxation of a strained layer in VASP, 2 runs (4 to 32 atoms): 169 to 1,330 s each on 16 vCPUs (AMD EPYC, Intel Xeon).", "r²SCAN and HSE06 levels of a strained layer in VASP, 2 runs (4 to 32 atoms): 235 to 1,270 s each on 16 vCPUs (AMD EPYC).", "r²SCAN levels of a strained layer, without and with spin–orbit coupling, in VASP, 2 runs (4 to 32 atoms): 37 to 476 s each on 16 vCPUs (AMD EPYC, Intel Xeon).", "r²SCAN relaxation of the superlattice in VASP (96 atoms): 1,627 s on 60 vCPUs (AMD EPYC)."]}